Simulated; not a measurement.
{"formula": "Na3Sr2YbBiAs2", "space_group": "Amm2", "property": "electric field gradients and quadrupole couplings", "method": {"name": "r²SCAN+rVV10", "program": "dft", "known_error": "In our tests on 74 crystals, 83 quadrupole couplings of various elements lay typically 10% from the measured ones, and within 25% four times in five, though small ones can be far off."}, "notes": ["The gradients are for atoms at rest. Vzz is the tensor's principal value of largest size. A coupling is the size of eQVzz/h, for the isotope's tabulated quadrupole moment Q (Stone, IAEA, INDC(NDS)-0833, 2021, and for Bi arXiv:2503.19488). A site's number counts its element's sites in the structure's order. The gradients are calculated with harder PAW data than usual, which can change the gradients at elements other than Bi by about a tenth.", "Spin–orbit coupling is left out, which can move the gradients at and beside Yb and Bi. In our tests it moved some heavy elements' by next to nothing, and Bi's in Bi₂Se₃ by over half.", "The remaining notes are on the crystal's structure and ground state.", "r²SCAN binds trivalent Yb too weakly, by about 0.6 eV for each Yb atom beyond its usual error, and divalent YbCl₂ by 0.4, in our tests against measurement."], "caution": "The crystal's structure or ground state is in some doubt; see the notes after the results.", "values": {"sites": {"Na1": {"Vzz_1e21_V_per_m2": -0.68, "asymmetry": 0.48, "isotope": "23Na", "quadrupole_coupling_size_MHz": 1.7, "highest_NQR_line_MHz": 0.883}, "Na2": {"Vzz_1e21_V_per_m2": -0.27, "asymmetry": 0.76, "isotope": "23Na", "quadrupole_coupling_size_MHz": 0.691, "highest_NQR_line_MHz": 0.377}, "Sr": {"Vzz_1e21_V_per_m2": 5.57, "asymmetry": 0.19, "isotope": "87Sr", "quadrupole_coupling_size_MHz": 41.1, "highest_NQR_line_MHz": 6.83}, "Yb": {"Vzz_1e21_V_per_m2": null}, "Bi": {"Vzz_1e21_V_per_m2": -32.9, "asymmetry": 0.02, "Vzz_axis": "along a", "isotope": "209Bi", "quadrupole_coupling_size_MHz": 336, "highest_NQR_line_MHz": 55.9}, "As": {"Vzz_1e21_V_per_m2": 1.26, "asymmetry": 0.55, "isotope": "75As", "quadrupole_coupling_size_MHz": 9.49, "highest_NQR_line_MHz": 4.98}}}, "structure": {"cell": {"a": 4.629, "b": 13.417, "c": 7.928}, "sites": [["Na", "2a", 0, 0, 0], ["Na", "4d", 0, 0.1272, 0.381], ["Sr", "4e", 0.5, 0.216, 0.0333], ["Yb", "2b", 0.5, 0, 0.6771], ["Bi", "2b", 0.5, 0, 0.2629], ["As", "4d", 0, 0.1604, 0.749]], "relaxed_in": "r²SCAN+rVV10", "starting_structure": "a calculated one from the Open Quantum Materials Database"}, "ground_state": {"method": "r²SCAN+rVV10", "program": "dft", "energy_above_hull_meV_per_atom": 76, "magnetic_order": "none"}, "notes_on_the_results": {"notes": ["In 10²¹ V/m², Vzz comes out as +13.5 (asymmetry 0.16) at Yb. That isn't given as a value, since the f shell may be partly filled, and this calculation can't be relied on for which of its orbitals are filled.", "By Löwdin's projections, Bi's p orbital along the axis of Vzz holds 1.56 electrons, and the two across it 1.40 each on average. These counts move charge from anions to cations, so they compare only between sites with like neighbours, and to about 0.03 electron. In our tests an imbalance of under 0.2 electron followed the gradient poorly.", "At Na1, Na2, Sr and As, a coarser mesh of k-points may change the gradient by up to a quarter, or by 0.04 × 10²¹ V/m² where it is small.", "The remaining notes are on the crystal's structure and ground state.", "r²SCAN puts ytterbium's filled 4f states too high, which often closes a gap. In that functional the crystal's electrons nearly fill whole bands, so the real one may well be a semiconductor.", "Spin–orbit coupling takes the ground state's density of states at the Fermi level from 0.10 to 0.00 per eV per atom."]}, "run_times": {"this_property": ["r²SCAN+rVV10 single point with electric field gradients, 2 runs (9 atoms, 800 eV cutoff): 2.5 min (768 k-points) and 4.1 min (1,512 k-points) on 16 vCPUs (Intel Xeon).", "r²SCAN+rVV10 single point (9 atoms, 360 k-points): 41 s on 16 vCPUs (Intel Xeon).", "Together these used 1.9 vCPU-hours."]}}